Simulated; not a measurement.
{"formula": "In2GeSe", "space_group": "I-42d", "property": "surface energy and band edges", "of": {"face": "(1 1 0)", "termination": "In, with GeSe at 0.09 Å beneath it as cut"}, "method": {"name": "r²SCAN+rVV10 on a slab, with HSE06 for the band edges that are marked so", "program": "dft", "known_error": "In our tests on ten faces, ionisation energies were on average 0.4 eV off in HSE06 and 0.8 in r²SCAN, and up to 1.1 and 1.7 too low (MgO), and seven faces' affinities 0.3 and 0.4 eV off on average, and up to 0.9 and 1.2; the surface energy is untested."}, "notes": ["The cut breaks 3.7 In–Ge (2.59 Å) and 3.7 In–Se (2.74 Å) bonds per nm², for the two new faces together.", "The slab is bare and stoichiometric. A learned potential (PET-OMat) chose its cut and starting positions, from which r²SCAN+rVV10 relaxed it, with its middle held. A reconstruction may have been missed."], "caution": "The crystal's structure or ground state is in some doubt; see the notes after the results.", "values": {"surface_energy_J_per_m2": 0.6, "ionisation_energy_eV": 5.04, "electron_affinity_eV": 4.82, "ionisation_energy_hse06_eV": 5.14, "electron_affinity_hse06_eV": 4.65, "gap_at_face_eV": 0.22, "tensile_surface_stress_averaged_over_directions_N_per_m": 0.5, "outer_atoms_move_out_from_slab_middle_A": {"In": -0.53}}, "structure": {"cell": {"a": 6.122, "c": 12.458}, "sites": [["In", "8d", 0.2283, 0.25, 0.125], ["Ge", "4a", 0, 0, 0], ["Se", "4b", 0, 0, 0.5]], "relaxed_in": "r²SCAN+rVV10", "starting_structure": "a calculated one from the Alexandria database", "slab": {"atoms": 40, "thickness_A": 21.6, "surface_cell": {"a": 7.59, "b": 7.59, "gamma": 110.4}}}, "ground_state": {"method": "r²SCAN+rVV10", "program": "dft", "energy_above_hull_meV_per_atom": 15, "magnetic_order": "none"}, "notes_on_the_results": {"notes": ["The remaining notes are on the crystal's structure and ground state.", "In r²SCAN+rVV10, a gap as narrow as this crystal's is often half the real one, or less."]}, "run_times": {"this_property": ["The learned potential PET-OMat, first guess at the structure, which DFT may not use (8 atoms): 11 s on 4 vCPUs (AMD EPYC).", "The learned potential PET-OMat, screening and relaxations of candidate slabs, 3 runs (at most 128 atoms): from 48 s (1 face) to 4.3 min (13 faces) on 16 vCPUs, summing to 6.2 min.", "r²SCAN+rVV10 relaxation in a fixed cell, 8 runs (cell with vacuum): from 27 s (24 atoms, 9 k-points, 6 steps) to 2.8 min (64 atoms, 8 k-points, 8 steps) on 16 vCPUs (AMD EPYC), summing to 12 min.", "r²SCAN+rVV10 single point, 7 runs: from 20 s (8 atoms, 150 k-points) to 69 s (24 atoms, 16 k-points, cell with vacuum) on 4 vCPUs, summing to 5.0 min.", "r²SCAN+rVV10 single point, 16 runs: from 26 s (16 atoms, 84 k-points) to 5.9 min (64 atoms, 40 k-points, cell with vacuum) on 16 vCPUs (AMD EPYC), summing to 23 min.", "r²SCAN+rVV10 single point with band energies, 4 runs (cell with vacuum): from 62 s (32 atoms, 25 k-points, bands at 16 k-points) to 4.4 min (64 atoms, 12 k-points, bands at 17 k-points) on 16 vCPUs (AMD EPYC), summing to 9.9 min.", "r²SCAN+rVV10 single point with band energies (8 atoms, 75 k-points, bands at 1 k-point): 11 s on 4 vCPUs (AMD EPYC).", "HSE06 single point (8 atoms, 75 k-points): 15 s on 16 vCPUs (AMD EPYC).", "HSE06 single point with band energies (8 atoms, 75 k-points, bands at 3 k-points): 75 s on 16 vCPUs (AMD EPYC).", "HSE06 single point, 2 runs (24 atoms, 9 k-points, cell with vacuum): 8.6 to 10 min each on 16 vCPUs (AMD EPYC).", "HSE06 single point, 2 runs (48 atoms, 6 k-points, cell with vacuum): 36 min to 3.0 h each on 32 vCPUs (AMD EPYC).", "Together these used 135 vCPU-hours.", "These runs were for 5 cuts of its faces together."]}}